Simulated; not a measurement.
{"formula": "K2TeO3", "space_group": "P-3", "property": "point defect", "of": {"defect": "interstitial Te"}, "method": {"name": "r²SCAN supercell at one k-point, searched from several starting structures in PBEsol, corrected for its size, and set against HSE06's band edges", "program": "VASP 6.6.1, with our DFT code for the band edges and the permittivity, and pydefect 0.10.1 for the correction"}, "notes": ["Charges from +4 to −2 were calculated, in a supercell of 72 atoms whose images lie 10.9 Å apart. There, at one mean-value k-point, away from Γ, VASP relaxed 23 defect structures with PBEsol, and then, with r²SCAN, the best at each charge that the defect held. A relaxation stops, often at its first step in the second functional, once it is predicted to gain under 4 meV more in the first or 8 meV in the second, and that gain is counted. One that runs out of steps may have up to 50 meV left. The size correction (after Kumagai and Oba) uses a static permittivity of 5.6 to 7.1 by axis.", "Each charge's spin was chosen at a k-point that splits degenerate levels, and in PBEsol unless another came close there, so a higher one may be the true one. Only its likeliest places were calculated, so a lower one may have been missed. Only the nearest neighbours are listed, so longer bonds may be left out.", "The remaining notes are on the crystal's structure and ground state.", "The gap in r²SCAN is typically 20 to 30% too narrow, by our tests."], "caution": "Some of these results are doubtful; see the notes after them.", "values": {"stable_charges": null, "transition_levels": null, "formation_energy_with_fermi_level_at_valence_band_top_eV": null, "formation_energy_with_fermi_level_in_mid_gap_eV": null}, "structure": {"cell": {"a": 6.293, "c": 7.045}, "sites": [["K", "1a", 0, 0, 0], ["K", "1b", 0, 0, 0.5], ["K", "2d", "1/3", "2/3", 0.1211], ["Te", "2d", "1/3", "2/3", 0.6419], ["O", "6g", 0.1058, 0.3792, 0.7635]], "relaxed_in": "r²SCAN", "starting_structure": "a measured one from the Crystallography Open Database"}, "ground_state": {"method": "r²SCAN", "program": "our DFT code", "energy_above_hull_meV_per_atom": 0, "magnetic_order": "none"}, "notes_on_the_results": {"notes": ["The band edges are HSE06's, by our DFT code, 4.8 eV apart. Aligned by the mean electrostatic potential, HSE06's valence-band top lies 0.59 eV below r²SCAN's, and its conduction-band bottom 0.28 eV above r²SCAN's, whose gap is 3.89 eV with the supercell's settings. These values leave out spin–orbit coupling, which hardly changes the ground state's gap. Unless it is said below, a deep level stays put while those edges move, so its depth changes by that edge's shift.", "The defect's levels aren't settled, since at a charge of +4 and +2 the whole cell rearranged. Started from the same rearrangement, the perfect supercell gains nothing that matters in PBEsol, so the rearrangement is the defect's own, and reaches too far for this cell.", "The study goes on without counting those runs of the defect, so none of the numbers below is settled. That leaves no calculated state at a charge of +4, though one there may be stable. It may lie far lower, so any formation energy below may be far too high, and any charge beyond those that were calculated is a guess. As the Fermi level rises through the gap, the defect's charge goes from +3 to +2, then +1, then 0, then −1, then −2. (+3/+2) lies 0.60 eV above the valence-band top and 4.16 eV below the conduction-band bottom. (+2/+1) lies 1.25 eV above the valence-band top and 3.51 eV below the conduction-band bottom. (+1/0) lies 1.73 eV above the valence-band top and 3.03 eV below the conduction-band bottom. (0/−1) lies 2.91 eV above the valence-band top and 1.85 eV below the conduction-band bottom. (−1/−2) lies 3.08 eV above the valence-band top and 1.67 eV below the conduction-band bottom.", "At a charge of +3, with one unpaired electron and 71% of the atoms' spin on one Te and one O, it has 5 O at 2.10 to 2.37 Å, and one K atom has moved 1.6 Å away from it. At a charge of +2, it has 3 O at 1.95 to 2.38 Å, and one O atom has moved 1.2 Å towards it. At a charge of +1, with one unpaired electron and 50% of the atoms' spin on one Te, it has 2 O at 2.10 to 2.41 Å, and one K atom has moved 1.6 Å away from it. At a charge of 0, it has 2 O at 2.20 to 2.42 Å, and 2 K atoms have moved 0.9 to 1.2 Å away from it. At a charge of −1, with one unpaired electron and 51% of the atoms' spin on one Te, it has 2 Te at 3.05 to 3.07 Å, 4 O at 3.15 to 3.65 Å and 7 K at 3.19 to 4.18 Å, and 3 O atoms have moved 1.7 to 1.9 Å away from it.", "Formation energy, not settled: 3.12 eV with the Fermi level in mid-gap (−0.46 eV at the valence-band top and −0.41 eV at the conduction-band bottom), under the conditions of growth that favour the defect most, with a chemical potential, counted from the element at 0 K, of 0.00 eV for Te, in equilibrium with elemental Te. Under the conditions that favour it least, it costs 2.51 eV more. Where the energy is below zero, the defect would form until it had moved the Fermi level.", "At a charge of −1 the defect can capture a hole from the valence-band top, which frees 2.91 eV. Its luminescence isn't settled, since its levels aren't, so these numbers are only for information. The atoms then rearrange, by 52.3 amu^½ Å in mass-weighted distance, and give 1.81 eV to phonons, so the emission peaks at 1.09 eV. Of that relaxation, 0.34 eV is the correction for the cell's size, mostly for the ions' polarisation beyond it. The motion and its forces are only those within the cell. An atom moves by 1.5 Å or more, so that distance is too long if a like site lies nearer. By the forces that set off that motion, the phonons' mean energy is 20 meV, and so the Huang–Rhys factor is 93. That makes the band 0.44 eV wide at half its height in the cold, and 0.74 eV at 300 K. The two states' parabolas cross 0.16 eV up, which is the classical barrier to capture without light. Any error in HSE06's gap passes into these energies.", "At a charge of +4 and +2 at least one starting structure didn't settle, or rearranged the whole cell, and is left out.", "These further numbers aren't settled. States at a charge of +4 and +2 aren't counted, since the whole cell rearranged. If they are counted, then by r²SCAN's own states, at +4, +3, +2, +1, 0, −1 and −2, (+4/+2) lies 0.90 eV above the valence-band top, and (+2/0) lies 1.77 eV above the valence-band top.", "Another form of this crystal is 3 meV per atom lower, so this one may be unstable to a distortion that this supercell can't hold."], "on_the_method": {"known_error": "This sort of defect wasn't checked systematically, but donors' levels deeper than 0.1 eV were 0.4 eV from measured ones on average, and anion vacancies' 0.6 eV; formation energies were 0.5 eV off for Schottky and Frenkel pairs, nearly all in halides, and a like calculation of neutral oxygen vacancies was 0.8 eV off."}}, "run_times": {"this_property": ["Our DFT code, r²SCAN single point (12 atoms, 4×4×4 k-mesh): 8 s on 4 vCPUs (AMD EPYC).", "Our DFT code, HSE06 single point with band energies (12 atoms, 3×3×3 k-mesh, bands at 3 k-points): 43 s on 16 vCPUs (AMD EPYC).", "Our DFT code, r²SCAN single point with band energies (12 atoms, 81 k-points, bands at 4 k-points): 9 s on 4 vCPUs (AMD EPYC).", "Our DFT code, r²SCAN DFPT Γ-point phonons, permittivity and Born charges with their ground state (12 atoms, 4×4×4 k-mesh, further k-points of its own for the field's response): 24 s on 16 vCPUs (AMD EPYC).", "pydefect, finite-size charge corrections, 30 runs: 2 to 4 s each on 4 vCPUs, summing to 75 s.", "Its runs, timed or not, include those on the perfect crystal, and any on an element, but not those behind its hull of competing phases."]}}